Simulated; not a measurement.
{"formula": "Sr2MnNbO6", "space_group": "I4/mmm", "property": "refractive index and optical absorption", "method": {"name": "r²SCAN+U by independent particles, moved to HSE06's gap, without excitons, local fields, phonons or spin–orbit coupling", "program": "dft", "known_error": "We have no test on magnets, and in our tests on 54 other crystals with direct gaps over 1.2 eV, it missed the refractive index measured below the gap by 3% on average."}, "notes": ["The onsets share the error of HSE06's gap. In our tests on 44 magnetic insulators of 3d metals, HSE06 missed the measured gap, mostly an edge of absorption, by 0.7 eV on average, and was usually too wide.", "The remaining notes are on the crystal's structure and ground state.", "In our tests on oxides, the gap in r²SCAN with a U missed measured ones by 0.5 eV on average, and was about as often too wide as too narrow.", "r²SCAN+U can choose the wrong magnetic order, or give one to a crystal that really has none."], "caution": "Some of these results are doubtful; see the notes after them.", "values": {"refractive_index_at_long_wavelengths": 2.12, "electronic_permittivity": 4.49, "refractive_index_at_589_nm": 2.19, "refractive_index_at_589_nm_by_polarisation": {"across c": 2.24, "along c": 2.09}, "birefringence_at_long_wavelengths": 0.117, "birefringence_at_589_nm": 0.153, "abbe_number": null, "onset_of_direct_absorption_at_1_per_μm_eV": 2.82, "onset_above_band_gap_eV": 0.48, "onset_of_direct_absorption_at_10_per_μm_eV": 4.7, "direct_absorption_at_589_nm_per_μm": 0, "efficiency_of_an_ideal_solar_cell_0.5_μm_thick_by_direct_absorption_percent": 5.6}, "structure": {"cell": {"a": 5.506, "c": 8.3}, "sites": [["Sr", "4d", 0, 0.5, 0.25], ["Mn", "2a", 0, 0, 0], ["Nb", "2b", 0, 0, 0.5], ["O", "4e", 0, 0, 0.2636], ["O", "8h", 0.2458, 0.2458, 0]], "relaxed_in": "r²SCAN+U (U = 1.7 eV on Mn)", "starting_structure": "a calculated one from the Materials Project"}, "ground_state": {"method": "r²SCAN+U", "program": "dft", "energy_above_hull_meV_per_atom": 8, "magnetic_order": "antiferromagnetic"}, "notes_on_the_results": {"notes": ["Every transition is moved up by 1.59 eV, which makes the least direct gap 2.74 eV, as in HSE06. The band gap in HSE06 is 2.34 eV, and without phonons nothing is absorbed between the two.", "The transition across r²SCAN+U's least direct gap is weak: its Kane energy 2|p|²/m is 0.02 eV, as a mean over polarisations (0.00 across c and 0.05 along c). The first transition at that point whose mean Kane energy is 1 eV or more lies 1.97 eV higher.", "Some polarisation reaches 1 per μm at 2.80 eV, and at 3.16 eV all of them do, a spread of 0.36 eV. By axis, it is first reached at 2.80 eV across c and 3.16 eV along c.", "Up to 10 eV, the mean ε₂, smoothed by 0.1 eV, has peaks of 0.82 at 3.4 eV and 7.6 at 7.0 eV.", "The mean index rises by 0.0720 from 656 to 486 nm, for an Abbe number of 16.5, which doesn't count, since the crystal absorbs at or near those wavelengths.", "Sunlight (AM1.5G) offers 8.3 mA/cm² above the band gap of 2.34 eV, of which a film 500 nm thick on a mirror, with no reflection at its front, absorbs 3.0 by direct transitions. With only the radiative loss of a perfect absorber with that gap, a film's efficiency would be 5.6%. With so indirect a gap a real film also absorbs with a phonon's help, as silicon does, and could be far more efficient. That is as uncertain as the absorption near the edge.", "The shift exceeds the gap that it corrects, so the strength of the absorption near the edge is uncertain. Where that absorption is strong, the index is uncertain too, even at long wavelengths. In a magnet one shift for all transitions is crude, and those within an ion's own shell, which colour many such crystals, are missing.", "The order of its spins splits polarisations that the given structure makes alike, so the spread of the onsets is unsure, and the birefringence may owe something to that order.", "The remaining notes are on the crystal's structure and ground state.", "The crystal lies 8 meV per atom above another structure of this formula, one from the Materials Project in space group P2_1/m."]}, "run_times": {"this_property": ["HSE06 single point (20 atoms, 32 k-points, spin-polarised): 22 s on 16 vCPUs (AMD EPYC).", "r²SCAN+U single point with independent-particle optics (20 atoms, 216 k-points, 181 bands, k·p interpolation between the k-points, spin-polarised): 93 s on 16 vCPUs (AMD EPYC).", "r²SCAN+U single point with independent-particle optics (20 atoms, 216 k-points, 1 k-point for the optics, 66 empty bands, spin-polarised): 56 s on 16 vCPUs (AMD EPYC).", "Together these used 46 vCPU-minutes."]}}